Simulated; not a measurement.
{"formula": "AgCu3Ni4O12", "space_group": "Im-3", "property": "Bader charges", "method": {"name": "r²SCAN+U (U = 3 eV on Cu and 2.4 eV on Ni), with Bader's analysis of the density", "program": "our DFT code", "known_error": "In our tests on over 100 crystals, our DFT code's and VASP's mean charges of an element differed by 0.01 e in the median, and by about 0.3 e at most, in perchlorates, where our DFT code's match a calculation with all the electrons."}, "notes": ["A Bader charge is not an oxidation state: in a salt it's usually smaller, and in an alloy it also counts how the atoms share the space.", "Our own script averages the atoms' charges, and gives any maximum of the density on a bond between two like atoms of a non-metal or metalloid to those atoms.", "Electrons between the atoms, as in an electride, count as an atom's unless the density has a maximum there.", "The remaining notes are on the crystal's structure and ground state.", "r²SCAN+U can choose the wrong magnetic order, or give one to a crystal that really has none."], "caution": "The crystal's structure or ground state is in some doubt; see the notes after the results.", "structure": {"cell": {"a": 7.187}, "sites": [["Ag", "2a", 0, 0, 0], ["Cu", "6b", 0, 0.5, 0.5], ["Ni", "8c", 0.25, 0.25, 0.25], ["O", "24g", 0, 0.1752, 0.313]], "relaxed_in": "r²SCAN+U (U = 3 eV on Cu and 2.4 eV on Ni)", "starting_structure": "a calculated one from the Open Quantum Materials Database"}, "values": {"mean_charges_e": {"Ag": 0.97, "Cu": 1.32, "Ni": 1.51, "O": -0.91}, "mean_basin_volumes_Å3": {"Ag": 13.6, "Cu": 8.4, "Ni": 7.2, "O": 9.8}}, "ground_state": {"method": "r²SCAN+U", "program": "our DFT code", "energy_above_hull_meV_per_atom": 134, "magnetic_order": "ferrimagnetic"}, "notes_on_the_results": {"notes": ["The remaining notes are on the crystal's structure and ground state.", "The crystal comes out as a metal with its U, which suits insulators: a U favours moments, and an order of charges or orbitals that would open a gap can be missed."]}, "run_times": {"this_property": ["Our DFT code, r²SCAN+U single point with Bader charges (20 atoms, 8×8×8 k-mesh, spin-polarised): 42 s on 16 vCPUs (Intel Xeon)."]}}